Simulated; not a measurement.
{"formula": "Sc3Au3Sb4", "space_group": "I-43d", "property": "Mössbauer parameters", "of": {"nucleus": "121Sb"}, "method": {"name": "r²SCAN", "program": "dft", "known_error": "In our tests its isomer shifts missed 16 measured ones by 0.5 mm/s on average, and its quadrupole couplings missed 83 measured ones of various elements, three of them Sb's, by 10% in the median."}, "notes": ["The parameters are for atoms at rest. Velocities are for the γ ray of 37.13 keV. The coupling is eQVzz, for the ground level's tabulated quadrupole moment Q of −543 mb (Stone, IAEA, INDC(NDS)-0833, 2021).", "The isomer shift is against InSb, from the density at the nucleus by a straight line that is fitted to the measured shifts of 16 sites. In our tests that line put InSb itself at +0.47 mm/s, and not at zero. How well it ranks similar crystals hasn't been tested.", "Spin–orbit coupling is left out, which can move the gradients at and beside Au and Sb. In our tests it moved some heavy elements' by next to nothing, and Bi's in Bi₂Se₃ by over half."], "caution": "The crystal's structure or ground state is in some doubt; see the notes after the results.", "structure": {"cell": {"a": 9.635}, "sites": [["Sc", "12a", 0.375, 0, 0.25], ["Au", "12b", 0.875, 0, 0.25], ["Sb", "16c", 0.0914, 0.0914, 0.0914]], "relaxed_in": "r²SCAN", "starting_structure": "a calculated one from the Alexandria database"}, "values": {"sites": {"Sb": {"isomer_shift_mm_per_s": 0.21, "quadrupole_coupling_mm_per_s": 8.23, "Vzz_1e21_V_per_m2": -18.8, "asymmetry": 0, "Vzz_axis": "along ⟨111⟩"}}}, "ground_state": {"method": "r²SCAN", "program": "dft", "energy_above_hull_meV_per_atom": 47, "magnetic_order": "none"}, "notes_on_the_results": {"notes": ["By Löwdin's projections, Sb's valence shell holds 1.71 s and 3.84 p electrons, of which the p orbital along the axis of Vzz holds 1.40 electrons, and the two across it 1.22 each on average. These counts move charge from anions to cations, so they compare only between sites with like neighbours, and to about 0.03 electron. In our tests an imbalance of under 0.2 electron followed the gradient poorly. In a few test crystals an s electron was worth about −19 mm/s of shift, and a p electron +1.", "The remaining notes are on the crystal's structure and ground state.", "Without spin–orbit coupling, a narrow gap in r²SCAN of a compound of Sb, Te, Hg or Tl can be too wide as well as too narrow."]}, "run_times": {"this_property": ["r²SCAN single point with electric field gradients (20 atoms, 5×5×5 k-mesh): 20 s on 4 vCPUs (AMD EPYC).", "r²SCAN single point (20 atoms, 5×5×5 k-mesh): 25 s on 4 vCPUs (AMD EPYC).", "Together these used 3.0 vCPU-minutes."]}}